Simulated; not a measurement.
{"title": "HF breaking the Ge–Ge back bond of (*Ge)₂(*GeH)GeF, on Ge(100)-(2×1), with one H on each dimer atom", "sort": "cleavage of a back bond", "process": "chemical etching, by neutral molecules or atoms in a vacuum, with no ions, light or solvent", "equation": "(*Ge)₂(*GeH)GeF + HF(g) → (*Ge)(*GeH)GeF₂ + *GeH", "notation": "A star marks an atom that is bound to the rest of the solid, a dot a dangling bond, and (g) one molecule or atom in the gas.", "surface": "Ge(100)-(2×1), with one H on each dimer atom. On the reacting Ge atom, F took the place of H.", "molecules": ["HF, hydrogen fluoride"], "series": [{"series": "A molecule breaks one of a surface atom's bonds (the proton's relay: none; the surface: Ge(100)-(2×1), with one H on each dimer atom; the site: 1; the bond: to *Ge (a back bond); the atom's end groups: F; the atom's bonds to the solid: 3)", "what_changes": "the etchant", "here": "HF"}, {"series": "A molecule breaks one of a surface atom's bonds (the etchant: HF; the surface: Ge(100)-(2×1), with one H on each dimer atom; the site: 1; the bond: to *Ge (a back bond); the atom's end groups: F; the atom's bonds to the solid: 3)", "what_changes": "the proton's relay", "here": "none"}, {"series": "A molecule breaks one of a surface atom's bonds (the etchant: HF; the proton's relay: none; the surface: Ge(100)-(2×1), with one H on each dimer atom; the site: 1; the atom's end groups: F; the atom's bonds to the solid: 3; the kind of bond: one to the solid)", "what_changes": "the bond", "here": "to *Ge (a back bond)"}, {"series": "A molecule breaks one of a surface atom's bonds (the etchant: HF; the proton's relay: none; the surface: Ge(100)-(2×1), with one H on each dimer atom; the site: 1; the bond: to *Ge (a back bond); the atom's bonds to the solid: 3)", "what_changes": "the atom's end groups", "here": "F"}, {"series": "A molecule breaks one of a surface atom's bonds (the etchant: HF; the proton's relay: none; the atom's end groups: F; the atom's bonds to the solid: 3; the kind of bond: one to the solid)", "what_changes": "the surface and its site, and where an atom has unlike bonds the one that breaks", "here": "Ge(100)-(2×1), with one H on each dimer atom; site 1; (*Ge)₂(*GeH)GeF; bond to *Ge (a back bond)"}, {"series": "A molecule breaks one of a surface atom's bonds (the etchant: HF; the proton's relay: none; the surface: Ge(100)-(2×1), with one H on each dimer atom; the site: 1; the atom's end groups at first: F; the kind of bond: one to the solid; the earlier steps' gas: HF)", "what_changes": "the number of earlier steps on that atom, and where an atom has unlike bonds the one that breaks", "here": "0, (*Ge)₂(*GeH)GeF, bond to *Ge (a back bond)"}, {"series": "A molecule breaks one of a surface atom's bonds (the etchant: HX; the proton's relay: none; the surface: Ge(100)-(2×1), with one H on each dimer atom; the site: 1; the bond: to *Ge (a back bond); the atom's end groups: X; the atom's bonds to the solid: 3)", "what_changes": "the halogen X", "here": "F"}], "method": {"slab": "The slab was cut from the bulk crystal, with 7 atomic layers and an H-capped back. The lowest 2 layers and their H are held. For this record DFT relaxed all but the 32 held atoms of the slab's 80 (Ge₅₆H₂₃F), in a periodic cell of 11.31 by 11.31 Å at 90° (1.28 nm²) that is 25 Å high. The cell's sides and the held atoms' places were set beforehand, with our DFT code, another plane-wave PAW code.", "dft": "Plane-wave PAW DFT in VASP 6.6.1, with a cutoff of 500 eV, a 2×2 mesh of k-points shifted from Γ by 0.5 and 0.5 of a step, Gaussian smearing of 0.01 eV and a dipole correction. Each gas is one molecule in a box, at the same cutoff. The PAW datasets are VASP's F_GW_new, Ge_GW, Ge_d and H_GW, whose projectors are applied in real space on slabs. Of an element's two, the one with the d shell as valence is for its atoms in the bonds that the search named, those that leave, those bound to N, O or F before the step, and a gas's. Structures were converged on r²SCAN+rVV10's own forces, to 0.03 eV/Å unless a doubt says otherwise, by our optimiser, in which a learned potential only chooses the next point. Each energy is then a single point from a fresh start, with its total moment held at a whole number. Where a closed shell on a slab had orbitals that polarise easily, or a narrow gap, a start with opposed moments was tried too, and a triplet if that won, if the gap was narrow or, in r²SCAN+rVV10, if one atom had filled and empty levels close together. A molecule with a small gap was tried at other total moments. Other methods began from r²SCAN+rVV10's moments, and on a slab kept an open shell's total. The lowest state is given, and that search can miss a lower one. The values in HSE06-D3(BJ), rev-vdW-DF2 and RPBE are such single points on r²SCAN+rVV10's structures, and not those methods' own minima or saddles. RPBE has no dispersion term, so can put a state that dispersion binds, as it does a large adsorbed molecule, far too high. Short launches in RPBE start each run, seed its spins, and print the charges of r²SCAN+rVV10's orbitals, which they then hold still. Their energies and forces, of which VASP can warn, aren't used. HSE06's exact exchange is on VASP's coarser grid (PRECFOCK = Fast), which by an estimate puts about 1% of such cases off by 0.02 to 0.05 eV, or over 10% of a small value.", "search": "Paths were searched with the potential PET-MAD (PET-MAD-S 1.6, learned from r²SCAN without spin), with D3(BJ) added. From 2 choices of reacting atoms it relaxed 96 poses with the bonds half made, tried to climb from 2 of them to saddles, and drove the bonds from 10 other starts, and found 12 paths, repeats included. 3 of the lowest paths were then tried in DFT. The record gives one that runs downhill from the gas if there is one, and otherwise the lowest, preferring those without side reactions. Each saddle has a negative curvature in DFT, and was followed down on both sides. A lower path, or another reaction altogether, may exist. Any barrier between the gas and the path's start wasn't searched for in DFT. Beside those counts, a second search from 22 new starts, with another learned potential, offered DFT two further paths. The lowest product was also sought by a second search, from new starts.", "clusters": "A value “on a cluster” is the slab's in HSE06-D3(BJ), plus the named method's less HSE06-D3(BJ)'s on H16F2Ge9, which is cut from each structure around the reacting atoms, with H on its 12 cut bonds. A gas is its own cluster. Those runs are PySCF's, all-electron and scalar-relativistic (X2C), with density fitting and no counterpoise correction. The functionals are in x2c-TZVPPall with added diffuse functions, and the VV10 and rVV10 terms are evaluated on densities that were converged without them. Whatever the cluster leaves out, such as most of a molecule's binding by dispersion, stays the hybrid's. As a test of the cut, the change from r²SCAN+rVV10 to HSE06-D3(BJ) in the barrier differs by 0.01 eV between cluster and slab, or 0% of that value. In six steps of deposition, ωB97M-V's values on a cluster lay a mean 0.07 eV (6%) from its values on the whole slab in our DFT code, mostly binding more, and 0.19 eV (25%) for one adsorption.", "zero_point_terms": "They are harmonic, from the vibrations of 12 atoms at and around the reacting bonds, with all the others held. DFT's are from central differences of 0.03 Å, which soften the turning of an X–H, so that a free H₂'s or HF's reads up to about 200i cm⁻¹. "}, "known_errors": ["Where 17 saddles from the same search were set against experiments, mostly for small molecules on silicon and metals, r²SCAN+rVV10's energy from the gas was off by 0.38 eV on average (70% of their mean size), and too low in 16. Against seven measured activation energies of eliminations from silanes, halodisilanes and germanes in the gas, r²SCAN+rVV10 with zero-point terms was off by 0.18 eV on average (8%), and missed our mark on the changes between like reactions (0.28 eV off, or about 100% of their mean size). On those molecules ωB97M-V (7%) and CCSD(T) (5%) met our marks. The highest step of one atom's removal didn't predict the measured activation energies of eight whole etches of Si and SiO₂, and missed our mark. Three of those, all by halogens or their atoms, had a stage for which no path to a stable product was found, and the other five were off by 0.8 eV on average (about 80%). These checks, and any counts of repeated searches, are from calculations in our DFT code, another code. The quickest 26 of 28 steps that were searched afresh in both codes had the same sort of outcome, though in one a search found only a part of the path. Their r²SCAN+rVV10 barriers and other energies differed by a mean 0.018 eV (under 2%), and by at most 0.05 eV but for two reaction energies (0.13 and 0.28 eV), whose searches probably found different products. The other 2 weren't compared.", "In a random 44 steps with a whole barrier, a harder search from another seed moved that by a mean 0.04 eV (3%), and lowered no highest saddle by over 0.05 eV, but in two it found only a barrier 0.3 or 0.5 eV (5 or 48%) higher. Of eight with a partial or stray path, it lowered one by 1.05 eV (75% of those barriers' mean). Of 11 with no barrier, it gave a saddle in one. ", "Energies are electronic ones, extrapolated to no smearing, with no zero-point, thermal or entropy terms and no spin–orbit coupling. They hold for this slab and coverage, and the slab's size wasn't varied for this case."], "reacting_bonds": {"mechanism_searched": "The reacting Ge atom gains F, and the Ge atom from which it parts gains H.", "site_and_mechanism": "directly", "bonds_to_form": ["Ge49–F81", "Ge41–H82"], "bonds_to_break": ["F81–H82", "Ge49–Ge41"]}, "outcome": "One saddle was found on the path.", "values": [{"quantity": "barrier", "definition": "The energy of the saddle less that of the path's start.", "eV": {"r²SCAN+rVV10": 1.7, "HSE06-D3(BJ)": 1.87, "rev-vdW-DF2": 1.63, "RPBE": 1.71, "ωB97M-V on a cluster": 1.93}, "agreement": "The slab's 3 methods with dispersion span 0.24 eV, or 14% of r²SCAN+rVV10's value.", "zero_point_term_to_add_eV": {"r²SCAN+rVV10": -0.14}}, {"quantity": "saddle's energy from the gas", "definition": "The energy of the saddle less that of the reactants apart. It's negative where the saddle lies below the gas's level.", "eV": {"r²SCAN+rVV10": 1.14, "HSE06-D3(BJ)": 1.38, "rev-vdW-DF2": 1.12, "RPBE": 1.51, "ωB97M-V on a cluster": 1.42}, "agreement": "The slab's 3 methods with dispersion agree on the sign, and span 0.26 eV, or 23% of r²SCAN+rVV10's value. RPBE, without dispersion, has the same sign as r²SCAN+rVV10.", "zero_point_term_to_add_eV": {"r²SCAN+rVV10": -0.06}}, {"quantity": "reverse barrier", "definition": "The energy of the saddle less that of the path's end.", "eV": {"r²SCAN+rVV10": 1.15, "HSE06-D3(BJ)": 1.18, "rev-vdW-DF2": 1.03, "RPBE": 1.08, "ωB97M-V on a cluster": 1.35}, "agreement": "The slab's 3 methods with dispersion span 0.15 eV, or 13% of r²SCAN+rVV10's value.", "zero_point_term_to_add_eV": {"r²SCAN+rVV10": -0.06}}, {"quantity": "adsorption energy", "definition": "The energy of the path's start less that of the reactants apart. It's negative where the gas binds, before it reacts. Only places near the reacting sites were searched.", "eV": {"r²SCAN+rVV10": -0.56, "HSE06-D3(BJ)": -0.48, "rev-vdW-DF2": -0.51, "RPBE": -0.2, "ωB97M-V on a cluster": -0.51}, "agreement": "The slab's 3 methods with dispersion agree on the sign, and span 0.08 eV, or 14% of r²SCAN+rVV10's value. RPBE, without dispersion, has the same sign as r²SCAN+rVV10.", "zero_point_term_to_add_eV": {"r²SCAN+rVV10": 0.08}}, {"quantity": "reaction energy", "definition": "The energy of the path's end less that of the reactants apart. It's negative where the step releases energy. The product is the minimum in which this path ends, and may not be the lowest.", "eV": {"r²SCAN+rVV10": -0.01, "HSE06-D3(BJ)": 0.21, "rev-vdW-DF2": 0.1, "RPBE": 0.43, "ωB97M-V on a cluster": 0.07}, "agreement": "The slab's 3 methods with dispersion lie on both sides of zero, and span 0.22 eV.", "zero_point_term_to_add_eV": {"r²SCAN+rVV10": 0.0}}], "rate_constants": {"about": "log₁₀ of rates in s⁻¹ over one saddle at one site, by harmonic transition-state theory. Each takes its method's energies, and r²SCAN+rVV10's quantum vibrations of the atoms that the zero-point terms cover, with those under 50 cm⁻¹ raised to that. The spread is that of the methods with dispersion. It isn't the whole error, since tunnelling, other paths, anharmonic motion and the other atoms' entropy are left out. None is given where a barrier is too low for the theory, or from a molecule that the method binds by under 3kT. They haven't been checked against measurements, and aren't rates of growth or etching.", "tables": [{"of": "From the gas over the saddle. It's for a free site and an ideal gas at 1 Torr, and holds while adsorbed molecules mostly desorb again. None is given where they would mostly fill the site.", "rates": [{"celsius": 25, "log10_per_second": {"r²SCAN+rVV10": -15.3, "HSE06-D3(BJ)": -19.4, "rev-vdW-DF2": -15.0, "RPBE": -21.5, "ωB97M-V on a cluster": -20.0}, "spread_in_decades": 5.0}, {"celsius": 250, "log10_per_second": {"r²SCAN+rVV10": -7.6, "HSE06-D3(BJ)": -9.9, "rev-vdW-DF2": -7.4, "RPBE": -11.1, "ωB97M-V on a cluster": -10.2}, "spread_in_decades": 2.8}, {"celsius": 600, "log10_per_second": {"r²SCAN+rVV10": -3.3, "HSE06-D3(BJ)": -4.7, "rev-vdW-DF2": -3.2, "RPBE": -5.5, "ωB97M-V on a cluster": -4.9}, "spread_in_decades": 1.7}]}, {"of": "From the path's start over the saddle. The molecule can desorb instead, so this doesn't rank gases by how readily they react.", "rates": [{"celsius": 25, "log10_per_second": {"r²SCAN+rVV10": -14.4, "HSE06-D3(BJ)": -17.2, "rev-vdW-DF2": -13.1, "RPBE": -14.5, "ωB97M-V on a cluster": -18.2}, "spread_in_decades": 5.1}, {"celsius": 250, "log10_per_second": {"r²SCAN+rVV10": -3.0, "HSE06-D3(BJ)": -4.6, "rev-vdW-DF2": -2.3, "RPBE": null, "ωB97M-V on a cluster": -5.1}, "spread_in_decades": 2.8}, {"celsius": 600, "log10_per_second": {"r²SCAN+rVV10": 3.1, "HSE06-D3(BJ)": 2.2, "rev-vdW-DF2": 3.5, "RPBE": null, "ωB97M-V on a cluster": 1.8}, "spread_in_decades": 1.7}]}, {"of": "Backwards from the path's end over the saddle.", "rates": [{"celsius": 25, "log10_per_second": {"r²SCAN+rVV10": -5.7, "HSE06-D3(BJ)": -6.2, "rev-vdW-DF2": -3.6, "RPBE": -4.5, "ωB97M-V on a cluster": -9.0}, "spread_in_decades": 5.4}, {"celsius": 250, "log10_per_second": {"r²SCAN+rVV10": 2.3, "HSE06-D3(BJ)": 2.0, "rev-vdW-DF2": 3.5, "RPBE": 3.0, "ωB97M-V on a cluster": 0.4}, "spread_in_decades": 3.1}, {"celsius": 600, "log10_per_second": {"r²SCAN+rVV10": 6.6, "HSE06-D3(BJ)": 6.4, "rev-vdW-DF2": 7.3, "RPBE": 7.0, "ωB97M-V on a cluster": 5.5}, "spread_in_decades": 1.8}]}]}, "notes": ["A separate search over sites and conformers found no product of this equation alone that lies more than 0.05 eV below this path's."], "states": {"about": "All of these are r²SCAN+rVV10's, unless a key names another method. An atom's number is its place in the cell, and a bonded neighbour is any atom within about 1.3 times the sum of the covalent radii, which at a saddle can be a mere contact. Energies count from the surface before the step, with any arriving gas far away. An imaginary wavenumber is from DFT's curvature along a direction that the optimiser's model gave, so its size is roughly a lower limit. Stiff vibrations are the harmonic ones above 1300 cm⁻¹, of the atoms around the reacting bonds alone. A slab's gap and edges are those of the whole thin slab at its k-points, surface states and underside included, so they aren't the material's own. Those points omit Γ, so they can overstate even the slab's gap, and serve only to compare states. Where a molecule has no bound empty level, its LUMO is a state of its box. The dipole is the whole cell's, and is positive where its positive end is on top. Bader's charges are left out where their basins were doubtful, and on a slab with covalent bonds between like atoms, where their signs can mislead. Hirshfeld's are on another scale, and are usually several times smaller. ", "in_order": [{"state": "the surface before the step", "is": "a minimum", "lengths_Å": {"Ge49–Ge41": 2.45}, "stiff_vibrations_per_cm": [2088, 2091], "bonded_neighbours_Å": {"Ge41": "Ge56 2.45, Ge49 2.45, Ge36 2.45, Ge33 2.48", "Ge49": "F80 1.77, Ge41 2.45, Ge42 2.45, Ge52 2.51"}, "hirshfeld_charges_e": {"Ge41": -0.01, "Ge49": 0.18}, "gap_eV": {"r²SCAN+rVV10": 1.39, "HSE06-D3(BJ)": 1.75}, "band_edges_from_the_vacuum_eV": {"r²SCAN+rVV10": {"highest_filled": -5.22, "lowest_empty": -3.83}, "HSE06-D3(BJ)": {"highest_filled": -5.41, "lowest_empty": -3.66}}, "dipole_e_Å": -0.24}, {"state": "the arriving gas", "is": "a molecule of HF", "lengths_Å": {"F81–H82": 0.92}, "stiff_vibrations_per_cm": [4055], "bonded_neighbours_Å": {"F81": "H82 0.92", "H82": "F81 0.92"}, "hirshfeld_charges_e": {"F81": -0.22, "H82": 0.22}, "homo_lumo_gap_eV": {"r²SCAN+rVV10": 9.72, "HSE06-D3(BJ)": 10.73}}, {"state": "the path's start", "is": "a minimum", "energy_eV": -0.56, "lengths_Å": {"Ge49–F81": 3.44, "Ge41–H82": 3.22, "F81–H82": 0.95, "Ge49–Ge41": 2.44}, "stiff_vibrations_per_cm": [2088, 2100, 3456], "bonded_neighbours_Å": {"Ge41": "Ge49 2.44, Ge56 2.44, Ge36 2.45, Ge33 2.47", "Ge49": "F80 1.82, Ge41 2.44, Ge42 2.44, Ge52 2.51", "F81": "H82 0.95", "H82": "F81 0.95"}, "hirshfeld_charges_e": {"Ge41": 0.0, "Ge49": 0.18, "F81": -0.21, "H82": 0.13}, "gap_eV": {"r²SCAN+rVV10": 1.39, "HSE06-D3(BJ)": 1.75}, "dipole_e_Å": -0.2}, {"state": "the saddle", "is": "a saddle", "energy_eV": 1.14, "lengths_Å": {"Ge49–F81": 2.01, "Ge41–H82": 1.87, "F81–H82": 1.12, "Ge49–Ge41": 3.03}, "angles_deg": {"H82–F81–Ge49": 81, "Ge41–Ge49–F81": 68, "F81–H82–Ge41": 164, "Ge49–Ge41–H82": 45}, "imaginary_wavenumber_per_cm": 535, "stiff_vibrations_per_cm": [1315, 2075, 2097], "bonded_neighbours_Å": {"Ge41": "H82 1.87, Ge56 2.45, Ge36 2.46, Ge33 2.47, Ge49 3.03", "Ge49": "F80 1.78, F81 2.01, Ge42 2.45, Ge52 2.49, Ge41 3.03", "F81": "H82 1.12, Ge49 2.01", "H82": "F81 1.12, Ge41 1.87"}, "hirshfeld_charges_e": {"Ge41": -0.04, "Ge49": 0.28, "F81": -0.14, "H82": 0.05}, "gap_eV": {"r²SCAN+rVV10": 1.33, "HSE06-D3(BJ)": 1.69}, "dipole_e_Å": -0.28}, {"state": "the path's end", "is": "a minimum", "energy_eV": -0.01, "lengths_Å": {"Ge49–F81": 1.75, "Ge41–H82": 1.54, "F81–H82": 2.34, "Ge49–Ge41": 3.6}, "stiff_vibrations_per_cm": [2052, 2090, 2106], "bonded_neighbours_Å": {"Ge41": "H82 1.54, Ge36 2.43, Ge56 2.43, Ge33 2.44", "Ge49": "F81 1.75, F80 1.78, Ge52 2.48, Ge42 2.51", "F81": "Ge49 1.75", "H82": "Ge41 1.54"}, "hirshfeld_charges_e": {"Ge41": 0.05, "Ge49": 0.33, "F81": -0.24, "H82": -0.08}, "gap_eV": {"r²SCAN+rVV10": 1.41, "HSE06-D3(BJ)": 1.78}, "dipole_e_Å": -0.4}]}, "structures": {"about": "Positions in Å of the reacting groups and the atoms that hold them, with the vacuum along +z. The minima and saddles are r²SCAN+rVV10's. The slab is periodic in its plane, so two bonded atoms may be printed a cell apart.", "the path's start": "Ge33 2.81 5.67 12.72; Ge36 5.66 2.82 12.45; Ge41 4.28 4.14 13.98; Ge42 7.17 7.04 14.01; Ge49 6.21 5.10 15.13; Ge52 7.98 3.34 15.29; Ge56 3.36 2.30 15.30; F80 5.64 5.55 16.81; F81 3.15 5.85 16.51; H82 4.06 5.77 16.75", "the saddle": "Ge33 2.81 5.62 12.72; Ge36 5.66 2.90 12.54; Ge41 4.32 4.23 14.11; Ge42 7.23 7.07 13.99; Ge49 6.79 5.24 15.55; Ge52 8.13 3.15 15.31; Ge56 3.33 2.30 15.25; F80 7.67 5.80 16.99; F81 5.13 5.46 16.68; H82 4.65 5.08 15.74", "the path's end": "Ge33 2.75 5.66 12.64; Ge36 5.68 2.85 12.46; Ge41 4.18 4.13 13.89; Ge42 7.22 7.04 14.14; Ge49 6.96 5.25 15.89; Ge52 8.17 3.16 15.34; Ge56 3.35 2.33 15.29; F80 8.13 5.84 17.09; F81 5.58 5.15 16.96; H82 5.07 5.11 14.68"}, "run_times": ["search for the step's paths with the learned potential PET-MAD and D3(BJ) (82 atoms): 828 s on 16 vCPUs (AMD EPYC).", "starts for a second search with the learned potential PET-MAD and D3(BJ) (82 atoms): 373 s on 8 vCPUs (AMD EPYC).", "searches for saddles and their ends with a learned potential, and not DFT (82 atoms): 29 s on one shared H100.", "single points on a second search's paths with the learned potential PET-MAD and D3(BJ) (82 atoms): 45 s on 4 vCPUs (AMD EPYC).", "search for the lowest product with the learned potential PET-MAD and D3(BJ) (82 atoms): 181 s on 16 vCPUs (AMD EPYC).", "first guesses at the step's saddles with the learned potential PET-MAD and D3(BJ) (82 atoms): 222 s on 16 vCPUs (AMD EPYC).", "relaxations with a learned potential, and not DFT (82 atoms): 31 s on one shared H100.", "checks of the proposed structures with the learned potential PET-MAD and D3(BJ) (82 atoms): 19 s on 8 vCPUs (AMD EPYC).", "single points of a molecule or a capped cluster in HSE06-D3(BJ), ωB97M-V, r²SCAN+rVV10, in a triple-zeta basis, in PySCF (25 atoms): 383 s on 16 vCPUs (AMD EPYC).", "single points of a molecule or a capped cluster in HSE06-D3(BJ), ωB97M-V, r²SCAN+rVV10, in a triple-zeta basis, in PySCF (2 atoms): 10 s on 8 vCPUs (AMD EPYC).", "single points of a molecule or a capped cluster in HSE06-D3(BJ), ωB97M-V, r²SCAN+rVV10, in a triple-zeta basis, in PySCF, 3 runs (27 atoms): 259 to 556 s each on 32 vCPUs (AMD EPYC)."]}